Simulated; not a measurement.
{"formula": "MgZn3", "space_group": "Pmmn", "property": "electric field gradients and quadrupole couplings", "method": {"name": "r²SCAN", "program": "dft", "known_error": "In our tests on 74 crystals, 83 quadrupole couplings of various elements lay typically 10% from the measured ones, and within 25% four times in five, though small ones can be far off."}, "notes": ["The gradients are for atoms at rest. Vzz is the tensor's principal value of largest size. A coupling is the size of eQVzz/h, for the isotope's tabulated quadrupole moment Q (Stone, IAEA, INDC(NDS)-0833, 2021). A site's number counts its element's sites in the structure's order."], "caution": "Some of these results are doubtful; see the notes after them.", "values": {"sites": {"Mg": {"Vzz_1e21_V_per_m2": 0.32, "asymmetry": 0.52, "isotope": "25Mg", "quadrupole_coupling_size_MHz": 1.55, "highest_NQR_line_MHz": 0.443}, "Zn1": {"Vzz_1e21_V_per_m2": 3.56, "asymmetry": 0.01, "Vzz_axis": "along c", "isotope": "67Zn", "quadrupole_coupling_size_MHz": 10.5, "highest_NQR_line_MHz": 3.15}, "Zn2": {"Vzz_1e21_V_per_m2": 3.31, "asymmetry": 0.23, "Vzz_axis": "at 87° to its shortest bond (to Zn)", "isotope": "67Zn", "quadrupole_coupling_size_MHz": 9.77, "highest_NQR_line_MHz": 2.9}}}, "structure": {"origin_choice": 2, "cell": {"a": 4.217, "b": 5.405, "c": 5.655}, "sites": [["Mg", "2a", 0.25, 0.25, 0.0974], ["Zn", "2b", 0.25, 0.75, 0.2493], ["Zn", "4e", 0.25, 0.5048, 0.6485]], "relaxed_in": "r²SCAN", "starting_structure": "a calculated one from the Alexandria database"}, "ground_state": {"method": "r²SCAN", "program": "dft", "energy_above_hull_meV_per_atom": 54, "magnetic_order": "none"}, "notes_on_the_results": {"notes": ["At Mg, a coarser mesh of k-points may change the gradient by up to a quarter, or by 0.04 × 10²¹ V/m² where it is small.", "The remaining notes are on the crystal's structure and ground state.", "Another structure of this formula, one from Alexandria in space group R-3m, lies 31 meV per atom below the crystal."]}, "run_times": {"this_property": ["r²SCAN single point with electric field gradients, 2 runs (8 atoms): 22 s (1,408 k-points) and 32 s (3,080 k-points) on 16 vCPUs (Intel Xeon)."]}}